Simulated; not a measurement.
{"formula": "RbPb2LaBr8", "space_group": "P2/m", "property": "relaxed structure and formation energy", "method": {"name": "r²SCAN+rVV10", "program": "dft"}, "notes": ["A learned potential took the relaxation's first steps, and DFT finished it. No distortion of lower symmetry was looked for, except any that an order of spins or orbitals brings, so the crystal may be unstable against one.", "The values with spin–orbit coupling rest on a further run, with no atom moved. All the others leave it out. In our tests on four compounds of Pb, formation energies lay 0.12 eV per atom below measured enthalpies on average without the coupling, and 0.03 below with it.", "The hull is built from a list of measured and predicted phases of these elements, in the same method. Most of those were relaxed by a learned potential and then loosely by DFT, which in a few left the potential's cell as it was.", "Without spin–orbit coupling, which lowers free atoms of Tl, Pb, Bi and Po, the cohesive energy is too high.", "A label such as Br1 counts that element's sites, in the structure's order.", "The formation energy is relative to bcc Rb, fcc Pb, double hcp La and solid Br₂.", "Our list of phases has no other structure of this formula, so none was compared.", "Without spin–orbit coupling, the gap in r²SCAN+rVV10 of a halide of Tl or Pb is typically about 10% too narrow.", "With spin–orbit coupling a gap in r²SCAN+rVV10 is usually too narrow, so it needn't be nearer the real one than the gap without."], "values": {"formation_energy_eV_per_atom": -1.554, "energy_above_hull_meV_per_atom": 95, "cohesive_energy_eV_per_atom": 3.48, "band_gap_eV": 3.32, "gap_is_direct": true, "least_direct_gap_eV": 3.32, "density_g_per_cm3": 4.64, "volume_Å3_per_atom": 38.13, "magnetic_order": "none", "formation_energy_with_spin_orbit_eV_per_atom": -1.505, "band_gap_with_spin_orbit_eV": 2.77, "least_direct_gap_with_spin_orbit_eV": 2.77, "dimensions_of_bonding": 3, "is_polar": false, "nearest_neighbours_Å": {"La–Br": 2.93, "Pb–Br": 2.95, "Rb–Br": 3.3}, "neighbours": {"Rb": "6 Br (2 at 3.30 and 4 at 3.31 Å) [RbBr₆ octahedron, angles 78 to 102°]", "Pb": "6 Br (2 at 2.95, 2 at 3.02 and 2 at 3.17 Å) [PbBr₆ octahedron, angles 79 to 99°]", "La": "6 Br (4 at 2.93 and 2 at 2.98 Å) [LaBr₆ octahedron]", "Br1": "2 Pb at 2.95 Å (101° apart) and 1 Rb at 3.30 Å", "Br2": "1 La at 2.98 Å and 2 Pb at 3.17 Å", "Br3": "1 La at 2.93 Å, 1 Pb at 3.02 Å and 1 Rb at 3.31 Å"}, "lowest_mixture_of_other_formulas": [{"formula": "RbPb2Br5", "space_group": "I4/mcm", "share_of_atoms": 0.667, "formation_energy_eV_per_atom": -1.324, "structure_is_from": "the Materials Project"}, {"formula": "LaBr3", "space_group": "P6_3/m", "share_of_atoms": 0.333, "formation_energy_eV_per_atom": -2.301, "structure_is_from": "the Materials Project"}], "energy_above_that_mixture_meV_per_atom": 95}, "structure": {"cell": {"a": 6.908, "b": 9.278, "c": 7.14, "beta": 90.64}, "sites": [["Rb", "1a", 0, 0, 0], ["Pb", "2l", 0.5, 0.2459, 0.5], ["La", "1b", 0, 0.5, 0], ["Br", "2m", 0.2571, 0, 0.6139], ["Br", "2n", 0.2387, 0.5, 0.6548], ["Br", "4o", 0.2619, 0.2773, 0.1456]], "relaxed_in": "r²SCAN+rVV10", "before_relaxation": {"source": "a calculated one from the Alexandria database", "space_group": "P2/m", "cell": {"a": 7.011, "b": 9.459, "c": 7.362, "beta": 90.84}, "sites": [["Rb", "1a", 0, 0, 0], ["Pb", "2l", 0.5, 0.2465, 0.5], ["La", "1b", 0, 0.5, 0], ["Br", "2m", 0.2706, 0, 0.6244], ["Br", "2n", 0.2498, 0.5, 0.672], ["Br", "4o", 0.2483, 0.2799, 0.159]]}}, "notes_on_the_results": {"notes": ["Through its 6 Br, Pb shares edges with 2 Pb, and corners with 4 La. Through its 6 Br, La shares corners with 8 Pb. That count leaves out Rb.", "No moments survive from a start with parallel spins.", "The band gap is direct, at the zone-boundary point k = (0.5, 0, 0). Here k is in the reciprocal axes of the conventional cell."], "on_the_method": {"known_error": "On compounds with a large volume per atom in our tests, it missed measured formation enthalpies by 0.06 eV per atom and volumes by 1.7% on average. Its competing phases and elements may have used any of our builds. Put on one zero, their energies agreed within 0.13 meV per atom in nine of ten, but about one magnetic run in fifty ended in another state."}}, "run_times": {"relaxation_and_ground_state": ["The learned potential PET-MAD, first guess at the structure, which DFT may not use (12 atoms): 13 s on 4 vCPUs (Intel Xeon).", "r²SCAN+rVV10 single point, 2 runs (12 atoms): 7 s (16 k-points) and 23 s (24 k-points, spin-polarised) on 4 vCPUs (Intel Xeon).", "r²SCAN+rVV10 relaxation, 2 runs (12 atoms): 7 s (96 k-points, 2 steps) and 8 s (24 k-points, 7 steps) on 16 vCPUs (Intel Xeon).", "r²SCAN+rVV10 single point with band energies, 2 runs (12 atoms, 24 k-points): 9 s (bands at 35 k-points) and 14 s (bands at 64 k-points) on 16 vCPUs (Intel Xeon).", "r²SCAN+rVV10+SOC single point with band energies, 2 runs (12 atoms, 16 k-points): 10 s (with a search for the band edges over many further k-points) and 12 s (bands at 12 k-points) on 16 vCPUs (Intel Xeon).", "Together these used 19 vCPU-minutes."]}}